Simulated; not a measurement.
{"formula": "CaYAgSe3", "space_group": "P2_1/m", "property": "effective masses", "method": {"name": "r²SCAN+rVV10 without spin–orbit coupling or phonons, as the bare bands' conductivity masses, averaged over each edge's carriers at 300 K", "program": "The DFT code and BoltzTraP2 26.3.1", "known_error": "In our tests against HSE06 with spin–orbit coupling, r²SCAN's mean masses were 8% off for the electrons of 12 semiconductors and 13% off for the holes of nine, which were mostly too light."}, "notes": ["A carrier's mass is the harmonic mean over directions.", "The distance to the next band is the least at one k-point, among the states within 0.1 eV of the edge.", "Coordinates of k are in the reciprocal axes of the conventional cell.", "The remaining notes are on the crystal's structure and ground state.", "r²SCAN+rVV10 puts Cu's and Ag's filled d levels too high, so such a compound's gap is typically 0.6 to 1.1 eV too narrow, and can close."], "values": {"electron_mass_mₑ": 0.43, "electron_masses_by_direction_mₑ": {"at 4° from a": 0.3, "along b": 0.34, "at 4° from the normal to the ab plane": 1.7}, "electron_density_of_states_mass_mₑ": 0.54, "effective_density_of_conduction_states_at_300_K_per_cm3": 9.9e+18, "conduction_bottom_at": "zone-boundary point k = (0, 0, 0.5)", "distance_to_the_next_conduction_band_eV": 0.38, "hole_mass_mₑ": 0.76, "hole_masses_by_direction_mₑ": {"along b": 0.3, "at 6° from the normal to the bc plane": 2.0, "at 6° from c": 15}, "hole_density_of_states_mass_mₑ": 1.6, "effective_density_of_valence_states_at_300_K_per_cm3": 5e+19, "valence_top_at": "Γ", "distance_to_the_next_valence_band_eV": 0.26}, "structure": {"cell": {"a": 8.115, "b": 4.059, "c": 9.175, "beta": 103.33}, "sites": [["Ag", "2e", 0.0929, 0.25, 0.0829], ["Ca", "2e", 0.1997, 0.25, 0.7479], ["Y", "2e", 0.6772, 0.25, 0.6696], ["Se", "2e", 0.0844, 0.25, 0.3666], ["Se", "2e", 0.5744, 0.25, 0.3464], ["Se", "2e", 0.7276, 0.25, 0.9904]], "relaxed_in": "r²SCAN+rVV10", "starting_structure": "a calculated one from the Alexandria database"}, "ground_state": {"method": "r²SCAN+rVV10", "program": "dft", "energy_above_hull_meV_per_atom": 36, "magnetic_order": "none"}, "run_times": {"this_property": ["r²SCAN+rVV10 single point with band energies, 6 runs (12 atoms, 36 k-points): from 11 s (bands at 56 k-points) to 26 s (bands at 320 k-points) on 16 vCPUs (AMD EPYC), summing to 1.7 min.", "BoltzTraP2, band interpolation and Boltzmann transport (12 atoms, 4 bands, 583 irreducible k-points): 23 s on 4 vCPUs (AMD EPYC).", "Together these used 29 vCPU-minutes."]}}